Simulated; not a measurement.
{"formula": "NaPbMnBr5", "space_group": "C2/c", "property": "magnetic ground state among collinear orders", "method": {"name": "r²SCAN+U+rVV10 (U = 1.7 eV on Mn)", "program": "dft", "known_error": "On oxides and halides with a U in our tests, it told rightly whether a magnet has a net moment or is an antiferromagnet in 158 of 184, missed measured ordered moments by 0.3 μB on average, and gave an order to 10 of 11 that really have none. Its competing phases and elements may have used any of our builds. Put on one zero, their energies agreed within 0.13 meV per atom in nine of ten, but about one magnetic run in fifty ended in another state."}, "notes": ["The moments are spins alone, and a site's is that within a sphere whose radius is about 0.4 of its atom's shortest bond.", "The values with spin–orbit coupling rest on a further run, with no atom moved and the spins started along c. All the others leave it out.", "In our tests on five chlorides and bromides, the gap in r²SCAN with a U was up to 1.5 eV too narrow.", "With spin–orbit coupling a gap in r²SCAN+U+rVV10 is usually too narrow, so it needn't be nearer the real one than the gap without."], "caution": "Some of these results are doubtful; see the notes after them.", "structure": {"cell": {"a": 9.419, "b": 12.202, "c": 10.341, "beta": 114.31}, "sites": [["Na", "4e", 0, 0.3565, 0.25], ["Pb", "4a", 0, 0, 0], ["Mn", "4e", 0, 0.678, 0.25], ["Br", "4e", 0, 0.1171, 0.25], ["Br", "8f", 0.1562, 0.2047, 0.6581], ["Br", "8f", 0.1617, 0.4504, 0.9468]], "relaxed_in": "r²SCAN+U+rVV10 (U = 1.7 eV on Mn)", "starting_structure": "a calculated one from the Alexandria database"}, "values": {"magnetic_order": "antiferromagnetic", "kind_of_order_is_decided_in_this_method": true, "net_moment_μB_per_formula_unit": 0.0, "site_moments_μB": {"Mn": [4.42, -4.42]}, "with_spin_orbit": {"sizes_of_spin_moments_μB": {"Mn": 4.42}}, "without_it_on_the_same_k_points": {"sizes_of_spin_moments_μB": {"Mn": 4.42}}, "list_of_orders": [{"order": "spins opposed in half of the Mn–Mn pairs at 5.65 Å and none at 6.75 Å", "energy_meV_per_magnetic_atom": -1.0}, {"order": "spins opposed in none of the Mn–Mn pairs at 5.65 Å and all at 6.75 Å", "energy_meV_per_magnetic_atom": -0.9}, {"order": "the ground state's order (spins opposed in all of the Mn–Mn pairs at 5.65 Å and all at 6.75 Å)", "energy_meV_per_magnetic_atom": -0.8}, {"order": "spins opposed in half of the Mn–Mn pairs at 5.65 Å and half at 6.75 Å", "energy_meV_per_magnetic_atom": -0.7}, {"order": "parallel spins", "energy_meV_per_magnetic_atom": 0}]}, "ground_state": {"method": "r²SCAN+U+rVV10", "program": "dft", "energy_above_hull_meV_per_atom": 93}, "notes_on_the_results": {"notes": ["By their coarse meshes of k-points, the list's energies can be several meV off.", "Spins are opposed in all of the Mn–Mn pairs at 5.65 Å and in all at 6.75 Å. The spins form alternating (001) layers, 4.7 Å apart.", "This is the lowest state found from nine collinear starts. The list's distances and energies, per Mn, are from rougher runs with fewer k-points, on the structure relaxed from parallel spins. With the full k-points, and relaxed only where that promised a gain, this state lies 0.8 meV per Mn below parallel spins. Relaxing this order promised next to no gain, so its structure is the one to which the parallel start relaxed. The order that is lowest in the list has no final run to set against this one, so the pattern of the opposed spins is in doubt. The list leaves out further states, from −0.7 up."]}}